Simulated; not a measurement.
{"formula": "C12H22N4O10", "space_group": "P-1", "property": "refractive index and optical absorption", "method": {"name": "r²SCAN+rVV10 by independent particles, moved to HSE06's gap, without excitons, local fields, phonons or spin–orbit coupling", "program": "dft", "known_error": "In our tests on three crystals of molecules or rare-gas atoms the refractive index was 6 to 9% too high, partly because their relaxed cells are denser than the measured ones."}, "notes": ["Local fields, which are strong in a molecule or a molecular ion, would lower the index most along its bonds, and can halve the birefringence, though they hardly changed a carbonate's.", "The onsets rest on HSE06's gap, which is too narrow in such crystals, and leave out excitons, which lower a real edge and so take back much of that error, or reverse it. In our two tests, that gap lay 0.3 and 0.4 eV above the measured edge of absorption.", "Coordinates of k are in the reciprocal axes of the conventional cell.", "The remaining notes are on the crystal's structure and ground state.", "In a crystal of molecules, the gap in r²SCAN+rVV10 was typically 35 to 45% narrower than by G₀W₀ in our tests."], "values": {"refractive_index_at_long_wavelengths": 1.61, "electronic_permittivity": 2.59, "refractive_index_at_589_nm": 1.63, "refractive_index_at_589_nm_by_polarisation": {"at 19° from b": 1.54, "nearly perpendicular to the bc plane": 1.63, "at 20° from c": 1.7}, "birefringence_at_long_wavelengths": 0.156, "birefringence_at_589_nm": 0.165, "abbe_number": 52, "onset_of_direct_absorption_at_1_per_μm_eV": 6.21, "onset_above_band_gap_eV": 0.25, "onset_of_direct_absorption_at_10_per_μm_eV": 6.5, "direct_absorption_at_589_nm_per_μm": 0, "efficiency_of_an_ideal_solar_cell_0.5_μm_thick_by_direct_absorption_percent": 0.0}, "structure": {"cell": {"a": 6.624, "b": 7.084, "c": 9.274, "alpha": 89.68, "beta": 101.58, "gamma": 108.93}, "sites": [["C", "2i", 0.0099, 0.1104, 0.0046], ["C", "2i", 0.0621, 0.7838, 0.5424], ["C", "2i", 0.0687, 0.7258, 0.4042], ["C", "2i", 0.2452, 0.244, 0.0722], ["C", "2i", 0.2617, 0.464, 0.0685], ["C", "2i", 0.2761, 0.3572, 0.5803], ["H", "2i", 0.0358, 0.8452, 0.1075], ["H", "2i", 0.1682, 0.7418, 0.929], ["H", "2i", 0.1913, 0.8607, 0.6337], ["H", "2i", 0.203, 0.7353, 0.3526], ["H", "2i", 0.1909, 0.4237, 0.7788], ["H", "2i", 0.2123, 0.2453, 0.3583], ["H", "2i", 0.3536, 0.2232, 0.0032], ["H", "2i", 0.3665, 0.013, 0.8451], ["H", "2i", 0.3905, 0.0976, 0.2158], ["H", "2i", 0.4518, 0.4129, 0.6126], ["H", "2i", 0.4351, 0.8048, 0.1895], ["O", "2i", 0.1341, 0.8673, 0.9076], ["O", "2i", 0.232, 0.532, 0.9419], ["O", "2i", 0.3146, 0.1983, 0.2179], ["O", "2i", 0.3021, 0.5639, 0.1875], ["O", "2i", 0.4775, 0.0523, 0.7852], ["N", "2i", 0.1437, 0.3613, 0.6698], ["N", "2i", 0.1542, 0.27, 0.4507]], "relaxed_in": "r²SCAN+rVV10", "starting_structure": "a measured one from the Crystallography Open Database"}, "ground_state": {"method": "r²SCAN+rVV10", "program": "dft", "energy_above_hull_meV_per_atom": 164, "magnetic_order": "none"}, "notes_on_the_results": {"notes": ["Every transition is moved up by 1.22 eV, which makes the least direct gap 5.97 eV, as in HSE06. That is also its band gap, to within 0.02 eV.", "The transition across r²SCAN+rVV10's least direct gap, at a point near k = (0.27, −0.51, 0.25), is weak: its Kane energy 2|p|²/m is 0.02 eV, as a mean over polarisations. The first transition at that point whose mean Kane energy is 1 eV or more lies 0.82 eV higher.", "Some polarisation reaches 1 per μm at 6.00 eV, and at 6.64 eV all of them do, a spread of 0.65 eV. The first polarisation lies at 43° from a and the last at 13° from b, 69° apart. In between, the strongest absorption falls back to 0.87 per μm, at 6.10 eV.", "Up to 13 eV, the mean ε₂, smoothed by 0.1 eV, has peaks of 2.9 at 6.7 eV, 2.8 at 7.5 eV, 2.5 at 8.6 eV and 2.0 at 9.4 eV.", "The remaining notes are on the crystal's structure and ground state.", "Its volume ends 5% smaller than in the measured structure from which it began. The calculation leaves out thermal and zero-point expansion."]}, "run_times": {"this_property": ["HSE06 single point with band energies (48 atoms, 18 k-points, bands at 8 k-points): 23 s on 16 vCPUs (AMD EPYC).", "r²SCAN+rVV10 single point with independent-particle optics (48 atoms, 48 k-points, 24-point k-mesh for the optics, 181 bands, k·p interpolation between the k-points): 29 s on 16 vCPUs (AMD EPYC).", "r²SCAN+rVV10 single point with independent-particle optics (48 atoms, 48 k-points, 1 k-point for the optics, 74 empty bands): 30 s on 16 vCPUs (AMD EPYC).", "Together these used 22 vCPU-minutes."]}}